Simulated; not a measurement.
{"formula": "FeCoSb4", "space_group": "P2/m", "property": "magnetic ground state among collinear orders", "method": {"name": "r²SCAN", "program": "dft", "known_error": "On metals of V to Ni other than oxides and halides in our tests, it told rightly whether a magnet has a net moment or is an antiferromagnet in 82 of 96, made strong magnets' net moments 14% too large on average, and gave moments to 13 of 22 that have no magnetic order. Its competing phases and elements may have used any of our builds. Put on one zero, their energies agreed within 0.13 meV per atom in nine of ten, but about one magnetic run in fifty ended in another state."}, "notes": ["The moments are spins alone, and a site's is that within a sphere whose radius is about 0.4 of its atom's shortest bond.", "The values with spin–orbit coupling rest on a further run, with no atom moved and the spins started along c. All the others leave it out.", "Moments that are too large can reverse the polarisation's sign, as they do in iron.", "r²SCAN puts the magnetic metals Cr, Fe and Co too low in energy beside many of their compounds, so one that has been made can seem unstable, most of all where that element is among its competing phases.", "In our tests r²SCAN made most magnetic metals' net moments too large, a few by over half. A weak moment can be several times too large, and even a large one may not be real."], "caution": "Some of these results are doubtful; see the notes after them.", "values": {"magnetic_order": "ferrimagnetic", "kind_of_order_is_decided_in_this_method": false, "net_moment_μB_per_formula_unit": 0.13, "magnetisation_T": 0.013, "site_moments_μB": {"Fe": 1.23, "Co": -0.93}, "spin_polarisation_at_fermi_level_percent": -52, "with_spin_orbit": {"sizes_of_spin_moments_μB": {"Fe": 1.23, "Co": 0.94}, "net_spin_moment_μB_per_formula_unit": 0.12}, "without_it_on_the_same_k_points": {"sizes_of_spin_moments_μB": {"Fe": 1.23, "Co": 0.94}, "net_spin_moment_μB_per_formula_unit": 0.11}, "list_of_orders": [{"order": "the ground state's order (spins opposed in none of the Fe–Fe pairs at 3.30 Å, all of the Co–Fe pairs at 4.61 Å and none of the Co–Co pairs at 5.69 Å)", "energy_meV_per_magnetic_atom": -17.4}, {"order": "spins opposed in none of the Fe–Fe pairs at 3.30 Å, half of the Co–Fe pairs at 4.61 Å and none of the Co–Co pairs at 5.69 Å", "energy_meV_per_magnetic_atom": -13.5}, {"order": "spins opposed in none of the Fe–Fe pairs at 3.30 Å, half of the Co–Fe pairs at 4.61 Å and all of the Co–Co pairs at 5.69 Å", "energy_meV_per_magnetic_atom": -12.2}, {"order": "parallel spins (0.6 μB on Co)", "energy_meV_per_magnetic_atom": 0}, {"order": "spins opposed in all of the Fe–Fe pairs at 3.30 Å (no moment on Co)", "energy_meV_per_magnetic_atom": 14.1}]}, "structure": {"cell": {"a": 5.694, "b": 3.302, "c": 6.492, "beta": 90.18}, "sites": [["Fe", "1a", 0, 0, 0], ["Co", "1h", 0.5, 0.5, 0.5], ["Sb", "2m", 0.1925, 0, 0.3555], ["Sb", "2n", 0.3043, 0.5, 0.8588]], "relaxed_in": "r²SCAN", "starting_structure": "a calculated one from the Materials Project"}, "ground_state": {"method": "r²SCAN", "program": "dft", "energy_above_hull_meV_per_atom": 94}, "notes_on_the_results": {"notes": ["Another order lies about as low in the rougher runs, and the net moment is small, so the kind of order isn't decided.", "By their coarse meshes of k-points, the list's energies can be several meV off.", "The polarisation is averaged over about 0.1 eV, and is negative since it favours the minority spin.", "Spins are parallel out to 3.30 Å, and opposed in all of the Co–Fe pairs at 4.62 Å and in none of the Co–Co pairs at 5.69 Å.", "This is the lowest state found from 20 collinear starts. The list's distances and energies, per Fe or Co atom, are from rougher runs with fewer k-points, on the structure relaxed from parallel spins. With the two compared states relaxed and with the full k-points, this state lies 17.4 meV per Fe or Co atom below parallel spins. The list leaves out further states, from −10.7 up."]}}